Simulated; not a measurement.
{"formula": "ScAl3", "space_group": "P6_3/mmc", "property": "barrier to an atom's migration", "of": {"atom": "Al", "mechanism": "vacancy", "path": "the easiest"}, "method": {"name": "r²SCAN in a supercell, on paths from nudged elastic bands in the learned potential PET-MAD", "program": "The DFT code, with UPET 0.3.1 and ASE 3.30 for the paths", "known_error": "For vacancies in eight pure metals in our tests, plain r²SCAN missed measured barriers by 0.12 eV on average."}, "notes": ["The barrier is the least energy, above the lowest form of one isolated vacancy, at which the hops that were found join into an endless path. The energy to make the vacancy, its binding to other defects, and zero-point motion are left out.", "The supercell has 48 atoms and repeats every 9.3 Å, with the crystal's lattice held. The vacancy is neutral, since the crystal is a metal.", "The potential's own figures and the size corrections come from structures that the learned potential PET-MAD relaxed and DFT didn't. The potential was trained on r²SCAN.", "Only hops between Al's own sites were tried, though in an alloy a path through another element's may be lower.", "Each energy has its own size correction, for the strain between the defect and its periodic copies, which the potential finds in a cell of 288 atoms.", "An element's sites are numbered in the order in which the structure lists them.", "The search follows a limited number of forms and hops, and can miss a lower path.", "Fixed settings of the search for hops, unless a run says otherwise: BFGS relaxes the defect's forms to 0.015 eV/Å or for 150 steps, whichever comes first. Each hop is first relaxed halfway along, in up to 5 of the roomiest ways past the atoms in between. Only hops that may bear on a barrier, and a few more, get a band, by one of those ways. Another way gets one only if its middle lies below that band's top, so a lower way can be missed. A band starts with 5 to 9 images between its ends, and has springs of 1 eV/Å² and the improved tangent. FIRE moves it to 0.3 eV/Å or for 25 steps, and then, with its top image climbing and looser limits for the others, to 0.04 eV/Å or for 80 steps. A band that passes a resting place is split there. A top image that hasn't settled is then moved on its own, by BFGS. A hop is given up if its ends relax to other places, if over 0.12 eV/Å is left on its top image, or if an atom jumps over 2.2 Å between images. In a larger cell BFGS relaxes each form and saddle to 0.01 eV/Å or for 110 steps, with a saddle kept from moving along its unstable mode, or along its band if none is found. It counts as lost there if its fastest atom's distance to one of its 4 nearest neighbours changes by over 0.3 Å. Any band still running 120 minutes into the search is stopped, and so is any relaxation at 180 minutes.", "Fixed settings of the denser bands in PET-MAD: up to 12 hops that still have no saddle, and may decide the easiest path or the barrier that was asked for, get such bands from two starts, and keep the lower. Those have 7 to 35 images between their ends, whatever number the run has set, and springs of 5 eV/Å². FIRE moves them whole for up to 250 steps, and only then do their top images climb, by BFGS. They are given up 220 minutes into the search, and in this potential the search's other two limits on time are 180 minutes longer than usual.", "Fixed settings of DFT's correction of a hop: it takes up to 10 quasi-Newton steps, which start from the potential's force constants and move no atom over 0.2 Å. They end once the next is predicted to change the energy by under 0.02 eV, or 0.06 after the last that is allowed, and that change is added. A saddle whose first forces reach 0.15 eV/Å (rms) is also tested by a step off it, if any step is left."], "values": {"barrier_eV": 1.14, "path_crosses_the_crystal": "in all three directions", "hops_calculated_in_DFT": [{"between": "Al2 and Al1", "length_Å": 2.84, "saddle_above_the_lowest_form_eV": 1.14}, {"between": "Al1 and Al1", "length_Å": 2.92, "direction": "along a", "saddle_above_the_lowest_form_eV": 1.16}], "neighbours_of_the_moving_atom": {"at_the_limiting_saddle": "3 Al at 2.52 to 2.87 Å and 2 Sc at 2.72 to 2.77 Å", "nearest_other_atom_there": "Al at 3.03 Å", "nearest_Al_there_had_they_not_moved": "2.35 to 2.92 Å", "nearest_Al_when_it_is_on_its_lattice_site": "8 at 2.84 to 2.92 Å"}, "size_correction_in_the_barrier_eV": 0.0, "by_the_learned_potential_alone": {"barrier_eV": 1.08, "energies_along_the_limiting_hop_without_size_correction_eV": [0.0, 0.27, 0.81, 1.08, 0.85, 0.4, 0.2], "limiting_hop_bows_by_Å": 0.3}}, "structure": {"cell": {"a": 5.834, "c": 9.281}, "sites": [["Sc", "2a", 0, 0, 0], ["Sc", "2c", "1/3", "2/3", 0.25], ["Al", "6g", 0.5, 0, 0], ["Al", "6h", 0.8242, 0.6484, 0.25]], "relaxed_in": "r²SCAN", "starting_structure": "a calculated one from the Alexandria database"}, "ground_state": {"method": "r²SCAN", "program": "dft", "energy_above_hull_meV_per_atom": 14, "magnetic_order": "none"}, "notes_on_the_results": {"notes": ["As the potential relaxes it, without DFT, the vacancy is lowest at Al2. It is 0.19 eV higher at Al1.", "On the potential's vacancy and saddle, r²SCAN found forces of 0.08 eV/Å (rms). Relaxing them in r²SCAN moved atoms by up to 0.10 Å. That took 2 steps for the vacancy and 2 steps for the saddle.", "Of 5 candidate hops, the potential has a finished band for 4. With no correction for the cell's size, it has the limiting hop's top at 1.08 eV. The lowest hops that this calculation left to the potential are one from Al2 to Al2, of 2.76 Å along a, with its top at 0.63 eV; one from Al2 to Al2, of 3.08 Å along a, at 1.24 eV. Those with no finished band include one from Al2 to Al1, of 4.01 Å, whose roughly relaxed middle lies at 2.05 eV.", "In the supercell the potential has 1.08 eV for the saddle that limits its own easiest path, and on the same structures, with no atom moved, a second potential, PET-OMat, has 1.13 eV.", "The remaining notes are on the crystal's structure and ground state.", "The crystal lies 14 meV per atom above another structure of this formula, one from the Materials Project in space group Pm-3m."]}, "run_times": {"this_property": ["The learned potential PET-MAD, relaxations and nudged elastic bands for a vacancy's hops, then single points of the smaller cell in PET-OMat (47 atoms, at least 4 paths, minima and saddles relaxed again with 287 atoms): 3.4 min on 16 vCPUs (AMD EPYC).", "The learned potential PET-MAD, finite-difference Hessian to precondition DFT's steps, 3 runs (47 atoms): 44 to 52 s each on 4 vCPUs (AMD EPYC), summing to 2.5 min.", "r²SCAN single point, 8 runs (47 atoms, 80 k-points): 15 to 50 s each on 16 vCPUs (AMD EPYC), summing to 4.2 min.", "Together these used 2.2 vCPU-hours."]}}